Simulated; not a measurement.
{"formula": "BiBO3", "space_group": "P2/c", "property": "band gap under pressure", "method": {"name": "r²SCAN, from cells of slightly less and more volume with the shape and atoms relaxed, at 0 K", "program": "dft", "known_error": "In our tests of r²SCAN on nine mostly stiff crystals without moments, the gap's dE/d ln V was on average 1.0 eV from the measured one and its dE/dP 7 meV per GPa, though a soft crystal's error per GPa can be many times that."}, "notes": ["The slopes leave out spin–orbit coupling, which can change them.", "The remaining notes are on the crystal's structure and ground state.", "With spin–orbit coupling a gap in r²SCAN is usually too narrow, so it needn't be nearer the real one than the gap without."], "caution": "Some of these results are doubtful; see the notes after them.", "values": {"gap_slope_with_pressure_meV_per_GPa": null, "gap_slope_with_log_volume_eV": null, "least_direct_gap_slope_with_log_volume_eV": null, "hydrostatic_bulk_modulus_GPa": 73.9}, "structure": {"cell": {"a": 4.425, "b": 4.861, "c": 6.262, "beta": 105.62}, "sites": [["Bi", "2e", 0, 0.2221, 0.25], ["B", "2f", 0.5, 0.7148, 0.25], ["O", "2f", 0.5, 0.4352, 0.25], ["O", "4g", 0.2374, 0.1416, 0.6313]], "relaxed_in": "r²SCAN", "starting_structure": "a calculated one from the Alexandria database"}, "ground_state": {"method": "r²SCAN", "program": "dft", "energy_above_hull_meV_per_atom": 24, "band_gap_eV": 3.06, "band_gap_with_spin_orbit_eV": 2.52, "magnetic_order": "none"}, "notes_on_the_results": {"notes": ["With 2% less and more volume (steps of 0.02 in ln V), and the shape and atoms relaxed, the pressure changes by +1.49 and −1.47 GPa, which is a bulk modulus of 73.9 GPa. Each 1% of volume changes a by −0.13%, b by 0.46% and c by 0.76%, and the angles too.", "The r²SCAN gap changes by −8 meV when squeezed and by −4 meV when stretched. Those make no single slope. The squeezed side alone gives a dE/d ln V of 0.38 eV and the stretched side −0.22, and neither counts as a result.", "The least direct gap changes by −55 meV when squeezed and by −41 meV when stretched. Those make no single slope. The squeezed side alone gives a dE/d ln V of 2.73 eV and the stretched side −2.07, and neither counts as a result.", "Its elastic constants didn't settle whether the structure is mechanically stable, and these results are for it with its symmetry kept.", "The remaining notes are on the crystal's structure and ground state.", "Another structure of this formula, a measured one (COD 7209481) in space group P2_1/c, lies 24 meV per atom below the crystal.", "Without spin–orbit coupling, a wide gap in r²SCAN of an oxide of Bi is typically within about 10% of the measured edge of absorption."]}, "run_times": {"this_property": ["r²SCAN relaxation in a fixed cell, 7 runs (10 atoms, 280 k-points): from 9 s (4 steps) to 14 s (6 steps) on 16 vCPUs (AMD EPYC), summing to 80 s.", "r²SCAN single point with band energies, 3 runs (10 atoms, 72 k-points, bands at 87 k-points): 8 to 9 s each on 4 vCPUs (AMD EPYC), summing to 26 s.", "Together these used 23 vCPU-minutes."]}}